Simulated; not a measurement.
{"formula": "NbNi4Rh", "space_group": "F-43m", "property": "surface energy and work function", "of": {"face": "(1 1 1)", "terminations": ["Rh, with Ni at 0.47 Å beneath it as cut", "3 Ni, with Nb at 1.43 Å beneath it as cut"]}, "method": {"name": "r²SCAN on a slab", "program": "dft", "known_error": "In our r²SCAN tests on four faces of Fe and Ni, work functions were 0.25 to 1.0 eV too low, and Fe's mean surface energy matched measurement; other magnets' are untested."}, "notes": ["The slab was started in the crystal's magnetic order, and no other was tried at the face.", "The surface stress is rough: in our test on one face of a metal, it went from 0.8 to 1.9 N/m with the mesh and the thickness.", "The moments are sizes, for each element's outermost atoms, however deep those lie. Each is within a sphere whose radius is about 0.4 of its atom's shortest bond, so a change in that bond at the face changes the value by that alone.", "The cut breaks 31.7 Ni–Rh (2.74 Å), 15.9 Nb–Ni (2.74 Å), 15.9 Ni–Ni (2.32 Å) and 5.3 Nb–Rh (2.86 Å) bonds per nm², for the two new faces together.", "The slab's two sides differ, so its energy and stress are their means, and any pair of numbers is in the order of the terminations.", "The slab is bare and stoichiometric. A learned potential (PET-OMat) chose its cut and starting positions, from which r²SCAN relaxed it, with its middle held. A reconstruction may have been missed, and no other thickness was tried."], "caution": "The crystal's structure or ground state is in some doubt; see the notes after the results.", "values": {"mean_surface_energy_J_per_m2": 2.6, "work_function_eV": [4.89, 4.85], "mean_tensile_surface_stress_averaged_over_directions_N_per_m": 1.8, "outer_atoms_move_out_from_slab_middle_A": [{"Rh": -0.21}, {"Ni": -0.03}], "moment_within_spheres_of_topmost_atoms_μB": [{"Rh": 0.52, "Ni": 0.8}, {"Rh": 0.57, "Ni": 0.6}], "their_moment_within_spheres_in_the_crystal_μB": [{"Rh": 0.46, "Ni": 0.43}, {"Rh": 0.46, "Ni": 0.43}]}, "structure": {"cell": {"a": 6.609}, "sites": [["Nb", "4a", 0, 0, 0], ["Ni", "16e", 0.6241, 0.6241, 0.6241], ["Rh", "4c", 0.25, 0.25, 0.25]], "relaxed_in": "r²SCAN", "starting_structure": "a calculated one from the Open Quantum Materials Database", "slab": {"atoms": 18, "thickness_A": 11.4, "surface_cell": {"a": 4.67, "b": 4.67, "gamma": 120.0}}}, "ground_state": {"method": "r²SCAN", "program": "dft", "energy_above_hull_meV_per_atom": 0, "magnetic_order": "ferromagnetic"}, "notes_on_the_results": {"notes": ["Another cut of this face gives 2.51 J/m², as the mean of its two sides.", "The remaining notes are on the crystal's structure and ground state.", "DFT often gives a metal weak moments that the real one lacks, so this one's may not be real.", "The ground state leaves out spin–orbit coupling, which is strong on Rh, and can change or remove the moments, and with them the order and any gap."]}, "run_times": {"this_property": ["The learned potential PET-OMat, first guess at the structure, which DFT may not use (6 atoms): 9 s on 4 vCPUs (Intel Xeon).", "The learned potential PET-OMat, screening and relaxations of candidate slabs, 3 runs (at most 96 atoms): from 48 s (1 face) to 2.7 min (7 faces) on 16 vCPUs, summing to 4.3 min.", "r²SCAN relaxation in a fixed cell, 6 runs (spin-polarised, cell with vacuum): from 29 s (18 atoms, 64 k-points, 4 steps) to 3.9 min (30 atoms, 48 k-points, 5 steps) on 16 vCPUs (Intel Xeon), summing to 13 min.", "r²SCAN single point, 7 runs (spin-polarised): from 55 s (18 atoms, 144 k-points, cell with vacuum) to 3.9 min (30 atoms, 108 k-points, cell with vacuum) on 16 vCPUs (Intel Xeon), summing to 18 min.", "r²SCAN single point, 3 runs (6 atoms, spin-polarised): from 4.0 min (2,448 k-points) to 8.7 min (3,024 k-points) on 4 vCPUs (Intel Xeon), summing to 17 min.", "Together these used 10 vCPU-hours.", "These runs were for 6 cuts of its faces together."]}}